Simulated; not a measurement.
{"formula": "PaZrI6", "space_group": "P-31m", "property": "orbital make-up of the electronic states", "method": {"name": "r²SCAN+rVV10, with Löwdin's projections of the states", "program": "our DFT code", "known_error": "In our tests on 61 crystals, our DFT code and VASP agreed within 0.05 eV on a centre and 1 point on a share nine times in ten, but another choice of orbitals often changes a share by 10 to 60% of itself, and typically moves a centre by 0.1 eV, or by 0.3 for an early metal's d and 0.7 for a metal's p."}, "notes": ["Our DFT code projects the states on free atoms' orbitals, made orthogonal by Löwdin's method, and our own script averages over energy, so counts and shares are approximate.", "A shell's centre is the mean energy of the middle 80% of its filled states, over all its element's atoms, and its marks are the means around their 10% and 90% points. Its count includes its share of the bonds, so a formally empty shell has one too.", "In reality the 5f states of Pa are much changed by spin–orbit coupling and by correlation, which are left out, so their figures are only a rough guide.", "The shares of the highest filled and the lowest empty state are means over any states that are degenerate with them. Those within 0.3 eV can differ, since a flatter band nearby can outweigh that state.", "The rest of the states lies in shells that aren't named, such as most elements' outer s, or in no orbital, as between the atoms. Most metals' empty p shells aren't projected on, so their neighbours' counts and shares take in part of that weight.", "The d shell of Pa is wide enough to take in part of the neighbours' states, so its weight in the filled states can be too high.", "These states are calculated without spin–orbit coupling, which would split I 5p.", "The remaining notes are on the crystal's structure and ground state.", "Few compounds of Pa have been made, so a missing competing phase is likelier than usual.", "A partly filled 5f shell has several states in r²SCAN, and a calculation can end in one that is up to 0.1 eV per atom above the lowest, with another gap and another ranking of the magnetic orders.", "r²SCAN puts the filled 5f levels of protactinium too high and the empty ones too low, so the real gap may be much wider than r²SCAN's, as it was by 1.5 to 2 eV in our tests of three dioxides.", "With spin–orbit coupling a gap in r²SCAN+rVV10 is usually too narrow, so it needn't be nearer the real one than the gap without.", "r²SCAN+rVV10 can choose the wrong magnetic order, or give one to a crystal that really has none."], "caution": "The crystal's structure or ground state is in some doubt; see the notes after the results.", "structure": {"cell": {"a": 7.405, "c": 6.937}, "sites": [["Pa", "1a", 0, 0, 0], ["Zr", "1b", 0, 0, 0.5], ["I", "6k", 0.3313, 0, 0.2668]], "relaxed_in": "r²SCAN+rVV10", "starting_structure": "a calculated one from the Alexandria database"}, "values": {"filled_shells": {"Pa 6d": {"electrons_per_atom": 2.5, "centre_eV": null, "lower_mark_eV": null, "upper_mark_eV": -1.3}, "Pa 5f": {"electrons_per_atom": 1.9, "centre_eV": -0.82, "lower_mark_eV": -3.4, "upper_mark_eV": 0.0}, "Zr 4d": {"electrons_per_atom": 2.9, "centre_eV": -3.09, "lower_mark_eV": null, "upper_mark_eV": -0.5}, "I 5p": {"electrons_per_atom": 5.2, "centre_eV": -3.73, "lower_mark_eV": -5.0, "upper_mark_eV": -2.7}}, "shares_within_0.3_eV_of_the_valence_band_top_percent": {"Pa 5f": 89, "Zr 4d": 8, "I 5p": 1, "Pa 6d": 1, "the rest": 1}, "shares_within_0.3_eV_of_the_conduction_band_bottom_percent": {"Zr 4d": 67, "Pa 5f": 14, "I 5p": 14, "Pa 6d": 1, "the rest": 4}, "shares_of_the_highest_filled_state_percent": {"Pa 5f": 86, "Zr 4d": 11, "I 5p": 2, "the rest": 1}, "shares_of_the_lowest_empty_state_percent": {"Zr 4d": 68, "Pa 5f": 17, "I 5p": 11, "the rest": 4}}, "ground_state": {"method": "r²SCAN+rVV10", "program": "our DFT code", "energy_above_hull_meV_per_atom": 0, "magnetic_order": "antiferromagnetic"}, "notes_on_the_results": {"notes": ["Part of Pa 6d lies far down, among the s bands, which pull its lower mark down to −13.1 eV, and can pull its centre too, which comes out at −4.74 eV, so neither is given as a value.", "Part of Zr 4d lies far down, among the s bands, which pull its lower mark down to −7.5 eV, so that isn't given as a value.", "Energies are from the valence-band top, and states are counted down to −12 eV, or −17 for Pa 6d, Zr 4d and I 5p. A shell may have gaps between its marks, so its centre is a mean and needn't be a level. Weight in a distant band can pull a mark far out, and the centre too.", "The remaining notes are on the crystal's structure and ground state.", "The crystal's relaxation began in space group C2/m with 8 atoms in the primitive cell, and ended within 0.03 Å of the higher symmetry of space group P-31m.", "The ground state's moments on protactinium are the spins alone, without the orbital moments that spin–orbit coupling brings. The real moments on protactinium, and their order, may be quite different, or they may vanish."]}, "run_times": {"this_property": ["Our DFT code, r²SCAN+rVV10 single point with density of states (16 atoms, 45 k-points, 324-point k-mesh for the density of states, spin-polarised): 7.9 min on 16 vCPUs (Intel Xeon)."]}}